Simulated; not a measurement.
{"series": "Selective deposition: a molecule's loss from a layer of Si(nPr)(OMe)₃ [trimethoxy(propyl)silane] on amorphous HfO₂ with 6.7 OH per nm², by each co-reactant", "what_changes": "the co-reactant", "about": "These values are gathered from the members' own records, and the series may have further members that aren't given here. A pair of members is compared in the methods that have both. The methods disagree on it if two put it in opposite orders, each by more than any stated margin, and it's otherwise too close to tell if one is within that margin. Signs are counted likewise. A percentage is null where the mean size is within the margin. Agreement between methods doesn't show that they're right.", "quantities": [{"quantity": "the energy of the fastest reaction's top, from the reactants, in eV", "methods_and_checks": ["Each member is the first loss from one small, full layer, of a molecule from its better-held half (or of the nearest pairs, for a disulfide). A molecule's going back as it came is left out of the losses by heat. Which sorts were searched depends on what lies near those molecules, such as a proton of the face's, so a difference between members may be their packings' doing. A lower path, or another reaction altogether, may exist. Plane-wave PAW DFT on slabs in the DFT code. Learned potentials proposed the structures, r²SCAN+rVV10 converged them, and any other method is a single point on those. Energies have no zero-point terms. The fastest of the searched reactions is taken for each member, by transition-state theory at 250 °C and 10 Pa, so its sort can change along the series. No rate can exceed the gas's collisions with a site. A star marks what is bound to the surface, and an amorphous face is one small patch, whose sites may not be typical. A product can fall back until its by-product leaves, or until a further step uses it up, which is assumed to take a second. An H atom that splits off an arriving molecule on a metal is assumed not to return. This method's transition states missed our check against measurements: r²SCAN+rVV10 put 18 of 19, mostly of small molecules on silicon and metals, lower against the gas than experiments do, and was off by 0.38 eV on average (76% of their mean size, or 3.7 decades in a rate at 250 °C), and rev-vdW-DF2 by 0.30 eV (59%). A second check judged r²SCAN+rVV10's mean errors by pass marks that we fixed beforehand. Its measurements are mostly of small molecules, and its desorptions mostly of weakly bound ones, near 200 K. The 55 free-energy barriers to desorption from metals were 22% off, mostly too high, which passes, but is no better than guessing one value for all (rev-vdW-DF2 was 30% off, mostly too low, and misses). Without Au and Ag r²SCAN+rVV10's error is 32%, which would miss. The 31 on bare oxides and graphite were 18% off, which passes (rev-vdW-DF2 was 29% off, and misses). The 20 prefactors of desorption were 1.5 decades off, mostly too high, which only just passes, but is no better than guessing one value for all. The 16 free-energy barriers to a first reaction on metals were 26% off, mostly too low, which misses (rev-vdW-DF2 was 26% off, mostly too low, and misses). The 14 free-energy barriers to a layer's decomposition on metals were 51% off, mostly too high, which misses, and is no better than guessing one value for all (rev-vdW-DF2 was 50% off, and misses). The worst was four times too high, in a perfect layer that left its fragments no free site, and 3 more layers gave no value. The 10 chances that a precursor reacts at a collision were 4.2 decades off, too high in 8, which misses, and is no better than guessing one value for all (rev-vdW-DF2 was 4.0 decades off, too high in 8, and misses). About half of those references are our estimates from the dose that saturates a face, whereas the calculation is for its best site. The 12 chances that H₂ or CH₄ reacts at a collision with a metal were 1.6 decades off, too high in 12, which passes (rev-vdW-DF2 was 1.0 decades off, too high in 10, and passes). The 43 full layers' densities were 27% off, which misses. On metals the outcome was right for 42 of 43 molecules that react on heating, and 18 of 27 that leave whole, which misses. Another 5 of its slowest cases hadn't ended. No rate was checked for a precursor of Mo, Ru or Hf, on a native oxide, or for any precursor on a layer. These are calculated steps on ideal slabs, and no forecast of whether or where a film grows, even where the methods agree. A rule that we built on such steps called 22 of 50 published cases of selective deposition rightly (44%), where always saying “no selectivity” gets 25."], "members": [{"member": "H₂ [hydrogen]", "note": "C₅H₁₃O₃Si* + H₂ → C₅H₁₄O₃Si + H*. Its top is the highest structure on the lowest way through all that DFT's search calculated, and may be no true saddle. Its top has no imaginary vibration among the atoms that were moved, so it's very flat, or needs more of the face to move. In r²SCAN+rVV10 its products lie 1.19 eV above that top, which can matter more to its rate. The layer is crowded, in that its weakest molecule gains 0.5 eV less than a lone one in r²SCAN+rVV10. Any one molecule's loss can relieve that, so a fast loss may only thin the layer.", "r²SCAN+rVV10": 1.56, "rev-vdW-DF2": 1.57, "optB88-vdW": 1.64, "HSE06-D3(BJ)": 1.5, "ωB97M-V": 1.67}, {"member": "H₂O [water]", "note": "C₅H₁₃O₃Si* + H₂O → C₅H₁₄O₃Si + OH*. In r²SCAN+rVV10 its products lie 0.77 eV above that top, which can matter more to its rate. The layer is crowded, in that its weakest molecule gains 0.5 eV less than a lone one in r²SCAN+rVV10. Any one molecule's loss can relieve that, so a fast loss may only thin the layer.", "r²SCAN+rVV10": 0.15, "rev-vdW-DF2": 0.24, "optB88-vdW": 0.2, "HSE06-D3(BJ)": 0.28, "ωB97M-V": 0.27}], "agreement": {"margin": 0.03, "all methods": {"on_each_member's_sign": {"agree": 2, "disagree": 0}, "on_each_pair's_order": {"agree": 1, "disagree": 0}}, "rev-vdW-DF2 against r²SCAN+rVV10": {"on_each_member's_sign": {"agree": 2, "disagree": 0}, "on_each_pair's_order": {"agree": 1, "disagree": 0}, "mean_difference": 0.05, "mean_absolute_difference_as_percent_of_the_mean_size": 5.8, "mean_absolute_difference_in_changes_between_members_as_percent_of_their_mean_size": 5.7}, "optB88-vdW against r²SCAN+rVV10": {"on_each_member's_sign": {"agree": 2, "disagree": 0}, "on_each_pair's_order": {"agree": 1, "disagree": 0}, "mean_difference": 0.065, "mean_absolute_difference_as_percent_of_the_mean_size": 7.6, "mean_absolute_difference_in_changes_between_members_as_percent_of_their_mean_size": 2.1}, "HSE06-D3(BJ) against r²SCAN+rVV10": {"on_each_member's_sign": {"agree": 2, "disagree": 0}, "on_each_pair's_order": {"agree": 1, "disagree": 0}, "mean_difference": 0.035, "mean_absolute_difference_as_percent_of_the_mean_size": 11.1, "mean_absolute_difference_in_changes_between_members_as_percent_of_their_mean_size": 13.5}, "ωB97M-V against r²SCAN+rVV10": {"on_each_member's_sign": {"agree": 2, "disagree": 0}, "on_each_pair's_order": {"agree": 1, "disagree": 0}, "mean_difference": 0.115, "mean_absolute_difference_as_percent_of_the_mean_size": 13.5, "mean_absolute_difference_in_changes_between_members_as_percent_of_their_mean_size": 0.7}}}, {"quantity": "the fastest reaction's barrier from the bound molecule, in eV", "methods_and_checks": ["Each member is the first loss from one small, full layer, of a molecule from its better-held half (or of the nearest pairs, for a disulfide). A molecule's going back as it came is left out of the losses by heat. Which sorts were searched depends on what lies near those molecules, such as a proton of the face's, so a difference between members may be their packings' doing. A lower path, or another reaction altogether, may exist. Plane-wave PAW DFT on slabs in the DFT code. Learned potentials proposed the structures, r²SCAN+rVV10 converged them, and any other method is a single point on those. Energies have no zero-point terms. The fastest of the searched reactions is taken for each member, by transition-state theory at 250 °C and 10 Pa, so its sort can change along the series. No rate can exceed the gas's collisions with a site. A star marks what is bound to the surface, and an amorphous face is one small patch, whose sites may not be typical. A product can fall back until its by-product leaves, or until a further step uses it up, which is assumed to take a second. An H atom that splits off an arriving molecule on a metal is assumed not to return. This method's transition states missed our check against measurements: r²SCAN+rVV10 put 18 of 19, mostly of small molecules on silicon and metals, lower against the gas than experiments do, and was off by 0.38 eV on average (76% of their mean size, or 3.7 decades in a rate at 250 °C), and rev-vdW-DF2 by 0.30 eV (59%). A second check judged r²SCAN+rVV10's mean errors by pass marks that we fixed beforehand. Its measurements are mostly of small molecules, and its desorptions mostly of weakly bound ones, near 200 K. The 55 free-energy barriers to desorption from metals were 22% off, mostly too high, which passes, but is no better than guessing one value for all (rev-vdW-DF2 was 30% off, mostly too low, and misses). Without Au and Ag r²SCAN+rVV10's error is 32%, which would miss. The 31 on bare oxides and graphite were 18% off, which passes (rev-vdW-DF2 was 29% off, and misses). The 20 prefactors of desorption were 1.5 decades off, mostly too high, which only just passes, but is no better than guessing one value for all. The 16 free-energy barriers to a first reaction on metals were 26% off, mostly too low, which misses (rev-vdW-DF2 was 26% off, mostly too low, and misses). The 14 free-energy barriers to a layer's decomposition on metals were 51% off, mostly too high, which misses, and is no better than guessing one value for all (rev-vdW-DF2 was 50% off, and misses). The worst was four times too high, in a perfect layer that left its fragments no free site, and 3 more layers gave no value. The 10 chances that a precursor reacts at a collision were 4.2 decades off, too high in 8, which misses, and is no better than guessing one value for all (rev-vdW-DF2 was 4.0 decades off, too high in 8, and misses). About half of those references are our estimates from the dose that saturates a face, whereas the calculation is for its best site. The 12 chances that H₂ or CH₄ reacts at a collision with a metal were 1.6 decades off, too high in 12, which passes (rev-vdW-DF2 was 1.0 decades off, too high in 10, and passes). The 43 full layers' densities were 27% off, which misses. On metals the outcome was right for 42 of 43 molecules that react on heating, and 18 of 27 that leave whole, which misses. Another 5 of its slowest cases hadn't ended. No rate was checked for a precursor of Mo, Ru or Hf, on a native oxide, or for any precursor on a layer. These are calculated steps on ideal slabs, and no forecast of whether or where a film grows, even where the methods agree. A rule that we built on such steps called 22 of 50 published cases of selective deposition rightly (44%), where always saying “no selectivity” gets 25."], "members": [{"member": "H₂ [hydrogen]", "note": "C₅H₁₃O₃Si* + H₂ → C₅H₁₄O₃Si + H*. Its top is the highest structure on the lowest way through all that DFT's search calculated, and may be no true saddle. Its top has no imaginary vibration among the atoms that were moved, so it's very flat, or needs more of the face to move. In r²SCAN+rVV10 its products lie 1.19 eV above that top, which can matter more to its rate. The layer is crowded, in that its weakest molecule gains 0.5 eV less than a lone one in r²SCAN+rVV10. Any one molecule's loss can relieve that, so a fast loss may only thin the layer.", "r²SCAN+rVV10": 1.61, "rev-vdW-DF2": 1.62, "optB88-vdW": 1.71, "HSE06-D3(BJ)": 1.56, "ωB97M-V": 1.73}, {"member": "H₂O [water]", "note": "C₅H₁₃O₃Si* + H₂O → C₅H₁₄O₃Si + OH*. In r²SCAN+rVV10 its products lie 0.77 eV above that top, which can matter more to its rate. The layer is crowded, in that its weakest molecule gains 0.5 eV less than a lone one in r²SCAN+rVV10. Any one molecule's loss can relieve that, so a fast loss may only thin the layer.", "r²SCAN+rVV10": 0.88, "rev-vdW-DF2": 0.81, "optB88-vdW": 0.83, "HSE06-D3(BJ)": 0.87, "ωB97M-V": 0.98}], "agreement": {"margin": 0.03, "all methods": {"on_each_member's_sign": {"agree": 2, "disagree": 0}, "on_each_pair's_order": {"agree": 1, "disagree": 0}}, "rev-vdW-DF2 against r²SCAN+rVV10": {"on_each_member's_sign": {"agree": 2, "disagree": 0}, "on_each_pair's_order": {"agree": 1, "disagree": 0}, "mean_difference": -0.03, "mean_absolute_difference_as_percent_of_the_mean_size": 3.2, "mean_absolute_difference_in_changes_between_members_as_percent_of_their_mean_size": 11.0}, "optB88-vdW against r²SCAN+rVV10": {"on_each_member's_sign": {"agree": 2, "disagree": 0}, "on_each_pair's_order": {"agree": 1, "disagree": 0}, "mean_difference": 0.025, "mean_absolute_difference_as_percent_of_the_mean_size": 6.0, "mean_absolute_difference_in_changes_between_members_as_percent_of_their_mean_size": 20.5}, "HSE06-D3(BJ) against r²SCAN+rVV10": {"on_each_member's_sign": {"agree": 2, "disagree": 0}, "on_each_pair's_order": {"agree": 1, "disagree": 0}, "mean_difference": -0.03, "mean_absolute_difference_as_percent_of_the_mean_size": 2.4, "mean_absolute_difference_in_changes_between_members_as_percent_of_their_mean_size": 5.5}, "ωB97M-V against r²SCAN+rVV10": {"on_each_member's_sign": {"agree": 2, "disagree": 0}, "on_each_pair's_order": {"agree": 1, "disagree": 0}, "mean_difference": 0.11, "mean_absolute_difference_as_percent_of_the_mean_size": 8.8, "mean_absolute_difference_in_changes_between_members_as_percent_of_their_mean_size": 2.7}}}, {"quantity": "the fastest reaction's effective free-energy barrier G at 250 °C and 10 Pa, in eV, such that its rate for a site is (kT/h) exp(−G/kT)", "methods_and_checks": ["Each member is the first loss from one small, full layer, of a molecule from its better-held half (or of the nearest pairs, for a disulfide). A molecule's going back as it came is left out of the losses by heat. Which sorts were searched depends on what lies near those molecules, such as a proton of the face's, so a difference between members may be their packings' doing. A lower path, or another reaction altogether, may exist. Plane-wave PAW DFT on slabs in the DFT code. Learned potentials proposed the structures, r²SCAN+rVV10 converged them, and any other method is a single point on those. Energies have no zero-point terms. The fastest of the searched reactions is taken for each member, by transition-state theory at 250 °C and 10 Pa, so its sort can change along the series. No rate can exceed the gas's collisions with a site. A star marks what is bound to the surface, and an amorphous face is one small patch, whose sites may not be typical. A product can fall back until its by-product leaves, or until a further step uses it up, which is assumed to take a second. An H atom that splits off an arriving molecule on a metal is assumed not to return. This method's transition states missed our check against measurements: r²SCAN+rVV10 put 18 of 19, mostly of small molecules on silicon and metals, lower against the gas than experiments do, and was off by 0.38 eV on average (76% of their mean size, or 3.7 decades in a rate at 250 °C), and rev-vdW-DF2 by 0.30 eV (59%). A second check judged r²SCAN+rVV10's mean errors by pass marks that we fixed beforehand. Its measurements are mostly of small molecules, and its desorptions mostly of weakly bound ones, near 200 K. The 55 free-energy barriers to desorption from metals were 22% off, mostly too high, which passes, but is no better than guessing one value for all (rev-vdW-DF2 was 30% off, mostly too low, and misses). Without Au and Ag r²SCAN+rVV10's error is 32%, which would miss. The 31 on bare oxides and graphite were 18% off, which passes (rev-vdW-DF2 was 29% off, and misses). The 20 prefactors of desorption were 1.5 decades off, mostly too high, which only just passes, but is no better than guessing one value for all. The 16 free-energy barriers to a first reaction on metals were 26% off, mostly too low, which misses (rev-vdW-DF2 was 26% off, mostly too low, and misses). The 14 free-energy barriers to a layer's decomposition on metals were 51% off, mostly too high, which misses, and is no better than guessing one value for all (rev-vdW-DF2 was 50% off, and misses). The worst was four times too high, in a perfect layer that left its fragments no free site, and 3 more layers gave no value. The 10 chances that a precursor reacts at a collision were 4.2 decades off, too high in 8, which misses, and is no better than guessing one value for all (rev-vdW-DF2 was 4.0 decades off, too high in 8, and misses). About half of those references are our estimates from the dose that saturates a face, whereas the calculation is for its best site. The 12 chances that H₂ or CH₄ reacts at a collision with a metal were 1.6 decades off, too high in 12, which passes (rev-vdW-DF2 was 1.0 decades off, too high in 10, and passes). The 43 full layers' densities were 27% off, which misses. On metals the outcome was right for 42 of 43 molecules that react on heating, and 18 of 27 that leave whole, which misses. Another 5 of its slowest cases hadn't ended. No rate was checked for a precursor of Mo, Ru or Hf, on a native oxide, or for any precursor on a layer. These are calculated steps on ideal slabs, and no forecast of whether or where a film grows, even where the methods agree. A rule that we built on such steps called 22 of 50 published cases of selective deposition rightly (44%), where always saying “no selectivity” gets 25."], "members": [{"member": "H₂ [hydrogen]", "note": "C₅H₁₃O₃Si* + H₂ → C₅H₁₄O₃Si + H*. Its top is the highest structure on the lowest way through all that DFT's search calculated, and may be no true saddle. Its top has no imaginary vibration among the atoms that were moved, so it's very flat, or needs more of the face to move. In r²SCAN+rVV10 its products lie 1.19 eV above that top, which can matter more to its rate. In r²SCAN+rVV10 that rate is 10^-15.3 s⁻¹. The layer is crowded, in that its weakest molecule gains 0.5 eV less than a lone one in r²SCAN+rVV10. Any one molecule's loss can relieve that, so a fast loss may only thin the layer.", "r²SCAN+rVV10": 2.94, "rev-vdW-DF2": 2.74, "optB88-vdW": 3.09, "HSE06-D3(BJ)": 2.78, "ωB97M-V": 2.96}, {"member": "H₂O [water]", "note": "C₅H₁₃O₃Si* + H₂O → C₅H₁₄O₃Si + OH*. In r²SCAN+rVV10 its products lie 0.77 eV above that top, which can matter more to its rate. In r²SCAN+rVV10 that rate is 10^-1.1 s⁻¹. The layer is crowded, in that its weakest molecule gains 0.5 eV less than a lone one in r²SCAN+rVV10. Any one molecule's loss can relieve that, so a fast loss may only thin the layer.", "r²SCAN+rVV10": 1.46, "rev-vdW-DF2": 1.55, "optB88-vdW": 1.51, "HSE06-D3(BJ)": 1.59, "ωB97M-V": 1.58}], "agreement": {"margin": 0.05, "all methods": {"on_each_member's_sign": {"agree": 2, "disagree": 0}, "on_each_pair's_order": {"agree": 1, "disagree": 0}}, "rev-vdW-DF2 against r²SCAN+rVV10": {"on_each_member's_sign": {"agree": 2, "disagree": 0}, "on_each_pair's_order": {"agree": 1, "disagree": 0}, "mean_difference": -0.055, "mean_absolute_difference_as_percent_of_the_mean_size": 6.6, "mean_absolute_difference_in_changes_between_members_as_percent_of_their_mean_size": 19.6}, "optB88-vdW against r²SCAN+rVV10": {"on_each_member's_sign": {"agree": 2, "disagree": 0}, "on_each_pair's_order": {"agree": 1, "disagree": 0}, "mean_difference": 0.1, "mean_absolute_difference_as_percent_of_the_mean_size": 4.5, "mean_absolute_difference_in_changes_between_members_as_percent_of_their_mean_size": 6.8}, "HSE06-D3(BJ) against r²SCAN+rVV10": {"on_each_member's_sign": {"agree": 2, "disagree": 0}, "on_each_pair's_order": {"agree": 1, "disagree": 0}, "mean_difference": -0.015, "mean_absolute_difference_as_percent_of_the_mean_size": 6.6, "mean_absolute_difference_in_changes_between_members_as_percent_of_their_mean_size": 19.6}, "ωB97M-V against r²SCAN+rVV10": {"on_each_member's_sign": {"agree": 2, "disagree": 0}, "on_each_pair's_order": {"agree": 1, "disagree": 0}, "mean_difference": 0.07, "mean_absolute_difference_as_percent_of_the_mean_size": 3.2, "mean_absolute_difference_in_changes_between_members_as_percent_of_their_mean_size": 6.8}}}]}